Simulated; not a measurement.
{"formula": "Li4GeO4", "space_group": "Cmcm", "property": "surface energy and band edges", "of": {"face": "(1 1 1)", "termination": "O, with Li at 0.14 Å and 2 Li at 0.29 Å beneath it as cut"}, "method": {"name": "r²SCAN on a slab, with HSE06 for the band edges that are marked so", "program": "dft", "known_error": "In our tests on ten faces, ionisation energies were on average 0.4 eV off in HSE06 and 0.8 in r²SCAN, and up to 1.1 and 1.7 too low (MgO), and seven faces' affinities 0.3 and 0.4 eV off on average, and up to 0.9 and 1.2; the surface energy is untested."}, "notes": ["The band edges are the crystal's own, and leave out the face's states in the gap.", "The cut breaks 23.3 Li–O (1.90 to 1.99 Å) bonds per nm², for the two new faces together.", "The slab is bare and stoichiometric. A learned potential (PET-OMat) chose its cut and starting positions, from which r²SCAN relaxed it, with its middle held. A reconstruction may have been missed.", "The remaining notes are on the crystal's structure and ground state.", "The gap in r²SCAN is typically 20 to 30% too narrow, by our tests."], "caution": "Some of these results are doubtful; see the notes after them.", "structure": {"cell": {"a": 7.754, "b": 7.307, "c": 6.038}, "sites": [["Li", "8e", 0.1612, 0, 0], ["Li", "8g", 0.1474, 0.2721, 0.25], ["Ge", "4c", 0, 0.6601, 0.25], ["O", "8f", 0, 0.2042, 0.5067], ["O", "8g", 0.1951, 0.5366, 0.25]], "relaxed_in": "r²SCAN", "starting_structure": "a measured one from the Crystallography Open Database", "slab": {"atoms": 90, "thickness_A": 20.0, "surface_cell": {"a": 5.33, "b": 8.05, "gamma": 87.7}}}, "values": {"surface_energy_J_per_m2": 0.95, "ionisation_energy_eV": 6.23, "electron_affinity_eV": 1.19, "ionisation_energy_hse06_eV": 7.06, "electron_affinity_hse06_eV": 0.86, "gap_at_face_eV": 4.48, "filled_surface_states_above_valence_top_eV": 0.37, "empty_surface_states_below_conduction_bottom_eV": 0.19, "tensile_surface_stress_averaged_over_directions_N_per_m": 0.0, "outer_atoms_move_out_from_slab_middle_A": {"O": 0.02}}, "ground_state": {"method": "r²SCAN", "program": "dft", "energy_above_hull_meV_per_atom": 0, "magnetic_order": "none"}, "notes_on_the_results": {"notes": ["The lowest of the face's empty states lies only 1.37 eV under the vacuum level, and so may reach well outside the face.", "Another cut of this face gives 0.9 J/m².", "The remaining notes are on the crystal's structure and ground state.", "Learned potentials relaxed some other structures of this formula and put them higher, and DFT didn't calculate them, so one may still be lower."]}, "run_times": {"this_property": ["The learned potential PET-OMat, first guess at the structure, which DFT may not use (18 atoms): 9 s on 4 vCPUs (Intel Xeon).", "The learned potential PET-OMat, screening and relaxations of candidate slabs, 3 runs (at most 128 atoms): from 95 s (1 face) to 3.9 min (12 faces) on 16 vCPUs, summing to 7.8 min.", "r²SCAN relaxation in a fixed cell, 7 runs (cell with vacuum): from 12 s (36 atoms, 12 k-points, 4 steps) to 2.1 min (144 atoms, 8 k-points, 6 steps) on 16 vCPUs, summing to 5.3 min.", "r²SCAN relaxation in a fixed cell (90 atoms, 8 k-points, cell with vacuum, 5 steps): 5 s on one H100 GPU.", "r²SCAN single point, 6 runs: from 12 s (18 atoms, 80 k-points) to 70 s (54 atoms, 12 k-points, cell with vacuum) on 4 vCPUs (Intel Xeon), summing to 2.8 min.", "r²SCAN single point, 9 runs (cell with vacuum): from 9 s (54 atoms, 6 k-points) to 73 s (144 atoms, 8 k-points) on 16 vCPUs, summing to 4.5 min.", "r²SCAN single point with band energies, 4 runs (cell with vacuum): from 40 s (54 atoms, 16 k-points, bands at 22 k-points) to 2.1 min (90 atoms, 12 k-points, bands at 29 k-points) on 16 vCPUs (Intel Xeon), summing to 5.9 min.", "r²SCAN single point with band energies, 2 runs (18 atoms, bands at 1 k-point): 8 s (32 k-points) and 8 s (48 k-points) on 4 vCPUs (Intel Xeon).", "HSE06 single point (18 atoms, 32 k-points): 12 s on 16 vCPUs (AMD EPYC).", "HSE06 single point, 4 runs (cell with vacuum): from 26 s (36 atoms, 6 k-points) to 1.9 min (90 atoms, 3 k-points) on 16 vCPUs (Intel Xeon), summing to 5.2 min.", "Together these used 7.9 vCPU-hours and 5 s of an H100.", "These runs were for 4 cuts of its faces together."]}}